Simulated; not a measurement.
{"formula": "Li4FeO(PO4)2", "space_group": "C2/m", "property": "plasma frequency and Fermi velocity", "method": {"name": "r²SCAN+U (U = 2.5 eV on Fe)", "program": "The DFT code and BoltzTraP2 26.3.1", "known_error": "In our tests on 28 metals, its plasma frequencies missed the measured ones by 13% in the median and were mostly too high, most of all in the magnets Fe and FeSn, at 1.7 and 2.6 times the measured."}, "notes": ["BoltzTraP2 interpolated the bands from 512 irreducible k-points. The sums over the Fermi surface are at 300 K, without spin–orbit coupling. The plasma frequency is Drude's, unscreened. All electrons are taken to have one mean free path λ, which isn't calculated. Correlations that make electrons heavier are left out.", "These figures depend on the U, and this method can leave a real Mott insulator metallic.", "These are the figures of the magnetic order that is given, and can change much with that order.", "The remaining notes are on the crystal's structure and ground state.", "r²SCAN+U can choose the wrong magnetic order, or give one to a crystal that really has none."], "caution": "Some of these results are doubtful; see the notes after them.", "structure": {"cell": {"a": 14.255, "b": 6.642, "c": 6.962, "beta": 91.53}, "sites": [["Li", "4e", 0.25, 0.25, 0], ["Li", "4h", 0, 0.2406, 0.5], ["Li", "4i", 0.1018, 0, 0.7294], ["Li", "4i", 0.3712, 0, 0.7994], ["Fe", "4f", 0.25, 0.25, 0.5], ["P", "4i", 0.1235, 0, 0.2036], ["P", "4i", 0.399, 0, 0.2546], ["O", "4i", 0.0342, 0, 0.3174], ["O", "4i", 0.1207, 0, 0.9875], ["O", "4i", 0.2361, 0, 0.5976], ["O", "4i", 0.343, 0, 0.0648], ["O", "4i", 0.4952, 0, 0.7468], ["O", "8j", 0.1272, 0.3085, 0.6254], ["O", "8j", 0.1823, 0.1931, 0.259]], "relaxed_in": "r²SCAN+U (U = 2.5 eV on Fe)", "starting_structure": "a calculated one from the Materials Project"}, "values": {"plasma_frequency_eV": 0.31, "rms_fermi_velocity_1e5_m_per_s": 0.61, "resistivity_times_mean_free_path_1e-16_ohm_m2": 378, "lowest_plasma_frequency_eV": 0.09, "highest_plasma_frequency_eV": 0.51, "resistivity_times_mean_free_path_along_best_axis_1e-16_ohm_m2": 157, "resistivity_times_mean_free_path_along_worst_axis_1e-16_ohm_m2": null, "spin_polarisation_of_current_percent": 100}, "ground_state": {"method": "r²SCAN+U", "program": "dft", "energy_above_hull_meV_per_atom": 69, "magnetic_order": "ferromagnetic", "kind_of_order_is_decided_in_this_method": false}, "notes_on_the_results": {"notes": ["The plasma frequency is 0.51 eV along b, 0.15 at 18° from the normal to the ab plane and 0.09 at 18° from a, with a root mean square of 0.31.", "The resistivity times λ is 157 × 10⁻¹⁶ Ω m² along b, 978 at 19° from the normal to the ab plane and 1800 at 19° from a, with a harmonic mean of 378. A product of over 999 isn't given as a value, since it is only rough, and the k-mesh's noise can make it far too low.", "The mean plasma frequency is 0.31 eV for the majority spin and 0.00 eV for the minority spin, which add in squares. In these sums the two spins have 0.10 and 0.00 states per eV and atom. With one relaxation time, the current's spin polarisation is 100%, in favour of the majority spin.", "A plasma frequency under 0.2 eV may be mostly the k-mesh's noise.", "In this method it has few carriers, whose number rests on a slight overlap of the bands, so these figures are only rough.", "The remaining notes are on the crystal's structure and ground state.", "The magnetic order is undecided, since the lowest states are too close to rank with confidence.", "The crystal comes out as a metal with its U, which suits insulators: a U favours moments, and an order of charges or orbitals that would open a gap can be missed."]}, "run_times": {"this_property": ["r²SCAN+U single point with band energies, 6 runs (32 atoms, 288 k-points, spin-polarised): from 86 s (bands at 69 k-points) to 1.9 min (bands at 182 k-points) on 16 vCPUs (Intel Xeon), summing to 9.9 min.", "BoltzTraP2, band interpolation and Boltzmann transport, 3 runs (32 atoms, 3 bands): from 2 s (69 irreducible k-points) to 2 s (512 irreducible k-points) on 4 vCPUs (AMD EPYC), summing to 6 s.", "Together these used 2.7 vCPU-hours."]}}